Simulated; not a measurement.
{"formula": "Li2WO4", "space_group": "R-3", "property": "relaxed structure and ground state", "method": {"name": "optB88-vdW", "program": "VASP 6.6.1", "in_general": "The crystal is relaxed with density functional theory in VASP, a plane-wave PAW code, using optB88-vdW, a nonlocal van der Waals functional, with spin. DFT starts from a learned potential's guess (PET-MAD or PET-OMat) where that lies near the starting structure, and from the starting structure too where the guess goes far. A few collinear magnetic orders are tried wherever a moment survives, and the relaxation keeps the starting symmetry unless such an order lowers it. All this is at 0 K, for perfectly ordered crystals, without zero-point energy, spin–orbit coupling or a Hubbard U. VASP gives the energies, forces and stresses, and our own optimiser moves the atoms and the cell, with the stress corrected for the finite cutoff."}, "values": {"volume_Å3_per_atom": 13.68, "density_g_per_cm3": 4.54, "formation_energy_eV_per_atom": -2.486, "band_gap_eV": 5.03, "least_direct_gap_eV": 5.08, "magnetic_order": "none"}, "structure": {"cell": {"a": 14.391, "c": 9.611}, "sites": [["Li", "18f", 0.0192, 0.2112, 0.4141], ["Li", "18f", 0.024, 0.2147, 0.0849], ["W", "18f", 0.02, 0.2151, 0.7495], ["O", "18f", 0.0006, 0.3288, 0.7484], ["O", "18f", 0.0909, 0.2158, 0.9042], ["O", "18f", 0.0885, 0.2142, 0.5938], ["O", "18f", 0.0972, 0.2076, 0.2498]], "relaxed_in": "optB88-vdW", "starting_structure": "a measured one from the Crystallography Open Database", "before_relaxation": {"space_group": "R-3", "cell": {"a": 14.361, "c": 9.602}, "sites": [["Li", "18f", 0.014, 0.205, 0.409], ["Li", "18f", 0.027, 0.214, 0.089], ["W", "18f", 0.0204, 0.2157, 0.7493], ["O", "18f", 0.001, 0.3285, 0.7498], ["O", "18f", 0.0909, 0.2147, 0.9007], ["O", "18f", 0.097, 0.2205, 0.5972], ["O", "18f", 0.0995, 0.2112, 0.25]]}}, "measured": ["Measured at an unlisted temperature: a = 14.361 Å and c = 9.602 Å (Zachariasen and Plettinger, Acta Crystallographica 14, 229, 1961; COD 2310515). The relaxed volume is 0.5% larger. In the measured cell, the relaxed fractional coordinates put every atom within 0.12 Å of its measured place."], "notes_on_the_results": {"notes": ["Relaxed Li₂WO₄: space group R-3, 42 atoms in the primitive cell, 13.68 Å³ per atom, 4.54 g/cm³", "Neighbours: Li1 and Li2 have 4 O at 1.93 to 1.99 Å [LiO₄ tetrahedron, angles 100 to 116°]. W has 4 O (2 at 1.79 and 2 at 1.80 Å) [WO₄ tetrahedron]. O1, O2, O3 and O4 have 1 W at 1.79 to 1.80 Å and 2 Li at 1.93 to 1.99 Å. The shortest Li–Li distance is 3.16 Å and Li–W 3.22 Å.", "Formation energy: −2.486 eV per atom, from bcc Li (space group Im-3m), bcc W (space group Im-3m) and O₂ molecules.", "Magnetism: no moments survive from a start with parallel spins.", "Band gap (optB88-vdW): 5.03 eV, indirect, from a point near k = (0.05, −0.04, 0.19) to a point near the zone-boundary point k = (1, 0, 0). The least direct gap is 5.08 eV, at a point near k = (0.03, −0.01, 0.26). Here k is in the reciprocal axes of the conventional cell."]}, "run_times": {"this_calculation": ["The learned potential PET-MAD, first guess at the structure, which DFT may not use (42 atoms): 15 s on 4 vCPUs (AMD EPYC).", "VASP, optB88-vdW single point, 2 runs (42 atoms): 7.1 min (54 k-points) and 30 min (2×2×2 k-mesh, spin-polarised, light settings) on 32 vCPUs (Intel Xeon).", "The learned potential PET-OMat, finite-difference Hessian to precondition DFT's relaxation (42 atoms): 12 s on 4 vCPUs (Intel Xeon).", "VASP, optB88-vdW relaxation (42 atoms, 2×2×2 k-mesh, 5 steps): 12 min on 32 vCPUs (Intel Xeon).", "VASP, optB88-vdW single point with band energies (42 atoms, 3×3×3 k-mesh, bands at 128 k-points): 32 min on 32 vCPUs (Intel Xeon).", "Together these used 44 vCPU-hours."]}}